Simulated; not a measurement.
{"series": "Guests making the same hops into vacancies of amorphous Ti₄₂Si₈N₅₀, in which only the guest changes", "guest": "Ti", "host": "amorphous Ti₄₂Si₈N₅₀", "what": "One Ti atom on a site of Ti, hopping into a vacancy of that site's element beside it. A real glass needn't diffuse by vacancies, which can close up, above all when it's warm.", "method": "Plane-wave PAW DFT in our DFT code, in neutral cells at the host's own lattice, with a Gaussian smearing of 0.1 eV and no vibrational terms. r²SCAN relaxed the atoms to about 0.025 eV/Å, and ran climbing-image elastic bands to 0.06, at the one k-point (¼, ¼, ¼) and without the program's default test that a top has only one unstable direction. Its energies are single points with a search for lower electronic states, on a shifted 2×2×2 mesh, with a smooth cutoff centred on 510 eV, and are extrapolated to no smearing. PBEsol and RPBE have the same structures, scaled to the host's volume in that functional, with no relaxation or search of their own, so a very low barrier can come out negative. They start from r²SCAN's state, or for a foreign guest from V to Ni afresh, with a moment on it.", "search": "The learned potential PET-MAD-S 1.6 tried 24 random vacancies, each with up to three of its nearest like atoms. 20 stayed open at both ends of a hop with a barrier, and each took its easiest such hop. r²SCAN ran 12 of them for the host's own atom, and these are among those that it confirmed. So they aren't a fair sample of all its sites, and probably favour that atom over a guest. A guest starts from that atom's band. The potential also relaxed three bowed paths for it, and r²SCAN ran the lowest that went another way, if that was about as low. Other neighbours' hops, and the vacancy's way back round the guest, weren't tried.", "definitions": "The substitution energy is that of exchanging a host atom for the guest, with both elements as reservoirs. It and the binding count from any lower state to which the host relaxed once its atom was put back (host_settled_by_eV). A vacancy's formation energy is against its own element too. The binding is positive where the guest makes the vacancy cheaper to form. The barrier is the path's top over its start. The activation over the host's own atom is the guest's barrier, less that atom's on the same hop and less the binding. An element's reference is its crystal, relaxed in each functional: hexagonal close-packed Ti. A rate is (kT/h) exp(−barrier/kT), with that prefactor assumed, for a guest that is already at the start. It ignores the hop back, and so is no rate of diffusion. Neighbours lie within 0.45 Å of the sum of the two covalent radii. Charges and volumes are Bader's, and are null where the program warned of unstable basins at or beside the guest, and for Be, whose charges proved erratic. Moments are Hirshfeld's, and in a host that is otherwise no magnet a small one on the cell alone may be an artefact. atoms_near lists those within 3.6 Å of the guest, by their x, y and z from it in Å. band is at the one k-point, and gives each image's distance of the guest from its start in Å, and its energy in eV. Of the other bands, an unfinished one was usually stopped as too high, so its top is no saddle, and one to no well ends under 0.05 eV below its top. band's_warnings are the program's own codes. estimated_change_at_a_relaxed_volume_eV comes from the pressures and the bulk modulus, and isn't included in any value.", "lab_check": "This sort of host hasn't been checked. In metallic glasses, changes between guests in the main method's mean activation over the host's own atom missed those in measured activation energies of diffusion by 105% of their size.", "known_errors": "Sites differ, and one guest's barriers in one host scatter by a median 60% of their mean. A missed path leaves a barrier too high. Twice as many bowed paths from another seed moved 48 barriers by a mean of 0.000 eV (0.0% of their mean size). Going from the one k-point to the mesh moved 1309 barriers of voids and vacancies by a mean of 0.05 eV (5% of their mean size), and a 3×3×3 mesh then moved 16 voids' barriers by a mean of 0.02 eV (1% of their mean size). VASP's r²SCAN, on the same structures, differed from 23 barriers by a mean of 0.005 eV (0.5% of their mean size). The test of a top's order left 13 voids' barriers unchanged, 12 of them in metallic glasses. Three more, in trial cells of nitrides, gave no comparison, as the repeat found a lower start. No larger cell was tried.", "the_host": {"cells": "3 periodic cells with no surface, chosen from four or five for a low energy and no strong Bragg peak, though so small a cell can be partly ordered or demixed. Learned potentials quenched them from the melt (NEP89, under 1 GPa, at about 100 and 400 K/ps; PET-MAD-S 1.6 at about 200 K/ps), with springs to keep hot anions from pairing. The learned PET-MAD-S 1.6 annealed each briefly and kept whichever of 560 or more local disturbances, swaps of unlike atoms among them, lowered it, and r²SCAN relaxed it to about zero stress. Such a glass can still settle further, and a deposited film can be more porous, less pure or crystalline.", "atoms_in_a_cell": {"N": 60, "Si": 10, "Ti": 50}, "in_r²SCAN_without_spin": {"density_g_cm3": 4.37, "one_cell's_rough_bulk_modulus_GPa": 180, "states_at_the_Fermi_level_per_eV_and_atom": 0.34, "mean_Bader_charges_e": {"N": -1.82, "Si": 1.97, "Ti": 1.79}}}, "over_the_hops": {"on_Ti_sites": {"barrier_eV": {"count": 4, "mean": {"r²SCAN": 1.04, "PBEsol": 1.04, "RPBE": 0.94}, "r²SCAN's_range": [0.74, 1.4], "r²SCAN's_standard_error": 0.15, "methods'_agreement_beyond_0.05_eV": {"on_each_member's_sign": {"agree": 4, "disagree": 0}, "on_each_pair's_order": {"agree": 6, "disagree": 0}}}}}, "hops": [{"hop": 1, "cell": 1, "between_sites_of": "Ti", "barrier_eV": {"r²SCAN": 1.4, "PBEsol": 1.41, "RPBE": 1.25}, "end_over_start_eV": {"r²SCAN": -1.31, "PBEsol": -1.22, "RPBE": -1.27}, "vacancy's_formation_energy_with_no_guest_eV": {"r²SCAN": 3.11, "PBEsol": 3.57, "RPBE": 2.77}, "log10_of_the_hop's_rate_per_s": {"100 °C": {"r²SCAN": -6.0, "PBEsol": -6.2, "RPBE": -3.9, "spread": 2.3}, "400 °C": {"r²SCAN": 2.7, "PBEsol": 2.6, "RPBE": 3.8, "spread": 1.2}}, "in_r²SCAN": {"at_the_start": {"neighbours": {"N": {"count": 5, "shortest_Å": 1.94, "mean_Å": 2.14}, "Si": {"count": 1, "shortest_Å": 2.98, "mean_Å": 2.98}, "Ti": {"count": 8, "shortest_Å": 2.95, "mean_Å": 3.12}}, "charge_e": 1.86, "volume_Å³": 8.8, "moment_μB": 0.0, "cell's_moment_μB": 0.6, "atoms_near": "N -1.22 -1.14 0.98; N -0.95 0.28 -1.68; N 1.79 -0.79 0.13; N 0.29 1.64 1.35; N 1.53 1.94 -1.18; Ti 2.57 0.30 -1.42; Si 1.46 2.57 0.44; Ti 1.46 -2.46 -0.91; Ti -2.96 -0.63 0.21; Ti -1.13 0.07 2.83; Ti -0.06 1.92 -2.41; Ti -1.15 -2.88 -0.19; Si -1.21 2.58 1.45; N 1.64 -1.12 -2.51; Ti -0.31 -1.13 -2.98; N -1.55 2.86 -0.18; N -2.50 1.42 1.77; Ti 3.27 -0.28 1.27"}, "at_the_top": {"neighbours": {"N": {"count": 3, "shortest_Å": 1.88, "mean_Å": 1.95}, "Si": {"count": 1, "shortest_Å": 3.14, "mean_Å": 3.14}, "Ti": {"count": 7, "shortest_Å": 2.71, "mean_Å": 3.09}}, "charge_e": 1.73, "volume_Å³": 10.3, "moment_μB": 0.4, "cell's_moment_μB": 1.1, "moment's_size_in_each_method_μB": {"r²SCAN": 0.4, "PBEsol": 0.0, "RPBE": 0.1}, "atoms_near": "N -1.64 -0.88 0.21; N 1.62 -0.66 -0.78; N -0.05 2.00 0.49; Ti -1.63 0.46 2.11; N 1.96 -0.36 2.18; N -0.73 -1.34 2.59; Ti 2.98 0.10 0.41; N -1.31 0.67 -2.64; Ti 1.04 -2.21 -1.85; Si 1.13 2.90 -0.42; Ti 1.24 1.76 2.31; Ti -1.53 -2.59 -0.98; Ti 2.15 0.59 -2.26; N 1.28 2.32 -2.03; Si -1.56 2.90 0.61; Ti -3.30 -0.34 -0.64; N -0.50 1.64 3.03; N -2.87 1.76 0.94"}, "moving_most_across_the_top": "the guest", "at_the_end": {"neighbours": {"N": {"count": 4, "shortest_Å": 2.0, "mean_Å": 2.05}, "Si": {"count": 1, "shortest_Å": 2.56, "mean_Å": 2.56}, "Ti": {"count": 9, "shortest_Å": 2.79, "mean_Å": 3.04}}, "charge_e": 1.64, "volume_Å³": 9.1, "moment_μB": 0.0}, "jump_Å": 2.39, "neighbours_left_behind": 8, "other_atoms_that_moved_over_1_Å": [], "band": [[0.0, 0.0], [0.3, 0.53], [1.0, 1.46], [1.4, 0.89], [1.9, -0.21], [2.2, -0.91], [2.4, -1.13], [2.4, -1.23]], "moved_with_spin": false, "rise_in_the_cell's_pressure_from_start_to_top_GPa": 0.62, "estimated_change_at_a_relaxed_volume_eV": {"barrier": 0.0}}}, {"hop": 2, "cell": 1, "between_sites_of": "Ti", "barrier_eV": {"r²SCAN": 1.17, "PBEsol": 1.16, "RPBE": 1.02}, "end_over_start_eV": {"r²SCAN": -1.68, "PBEsol": -1.85, "RPBE": -1.57}, "log10_of_the_hop's_rate_per_s": {"100 °C": {"r²SCAN": -3.0, "PBEsol": -2.7, "RPBE": -0.8, "spread": 2.2}, "400 °C": {"r²SCAN": 4.4, "PBEsol": 4.5, "RPBE": 5.5, "spread": 1.1}}, "in_r²SCAN": {"at_the_start": {"neighbours": {"N": {"count": 4, "shortest_Å": 1.83, "mean_Å": 1.93}, "Si": {"count": 1, "shortest_Å": 2.75, "mean_Å": 2.75}, "Ti": {"count": 9, "shortest_Å": 2.62, "mean_Å": 3.18}}, "charge_e": 1.87, "volume_Å³": 8.3, "moment_μB": 0.0, "cell's_moment_μB": 0.3, "atoms_near": "N -0.24 0.89 -1.59; N -1.43 0.83 0.95; N -0.05 -1.96 -0.07; N 1.65 0.45 1.06; Ti 1.51 -1.66 1.35; Si 2.73 -0.07 -0.30; Ti -1.18 2.46 -0.68; N -0.11 -1.55 2.53; Ti -1.68 -2.27 -1.09; Ti -1.72 -0.47 2.54; N 0.46 3.02 0.52; Ti -0.67 2.33 2.12; Ti -1.87 0.28 -2.61; Ti 2.10 2.30 1.51; N -1.04 -1.59 -2.95; Ti 0.63 1.49 -3.17; N -2.89 1.58 -1.33"}, "at_the_top": {"neighbours": {"N": {"count": 3, "shortest_Å": 1.82, "mean_Å": 1.94}, "Si": {"count": 1, "shortest_Å": 2.44, "mean_Å": 2.44}, "Ti": {"count": 7, "shortest_Å": 2.68, "mean_Å": 3.18}}, "charge_e": 1.8, "volume_Å³": 9.3, "moment_μB": 0.0, "atoms_near": "N -0.83 1.37 -0.86; N -0.64 -1.65 0.74; N 1.00 0.70 1.67; Si 2.35 0.22 0.60; Ti 0.84 -1.28 2.20; N -1.54 -1.18 -2.04; N -1.99 1.15 1.75; Ti -2.27 -1.95 -0.24; N 1.28 0.03 -2.80; Ti -2.47 0.65 -1.81; Ti -0.01 1.91 -2.49; Ti -1.77 2.68 0.25; N 1.14 -2.82 -1.35; Ti 3.01 0.31 -1.76; Ti 0.15 -3.53 0.37"}, "moving_most_across_the_top": "the guest", "at_the_end": {"neighbours": {"N": {"count": 5, "shortest_Å": 2.01, "mean_Å": 2.11}, "Si": {"count": 1, "shortest_Å": 2.59, "mean_Å": 2.59}, "Ti": {"count": 10, "shortest_Å": 2.8, "mean_Å": 3.01}}, "charge_e": 1.67, "volume_Å³": 8.5, "moment_μB": 0.0, "cell's_moment_μB": 0.8}, "jump_Å": 2.11, "neighbours_left_behind": 7, "other_atoms_that_moved_over_1_Å": [], "band": [[0.0, 0.0], [0.4, 0.36], [1.0, 1.23], [1.8, 0.16], [2.1, -1.02], [2.2, -1.26], [2.2, -1.41], [2.1, -1.6]], "moved_with_spin": false, "rise_in_the_cell's_pressure_from_start_to_top_GPa": 0.16, "estimated_change_at_a_relaxed_volume_eV": {"barrier": 0.0}}}, {"hop": 3, "cell": 2, "between_sites_of": "Ti", "barrier_eV": {"r²SCAN": 0.87, "PBEsol": 0.89, "RPBE": 0.82}, "end_over_start_eV": {"r²SCAN": -0.53, "PBEsol": -0.53, "RPBE": -0.51}, "vacancy's_formation_energy_with_no_guest_eV": {"r²SCAN": 3.94, "PBEsol": 4.28, "RPBE": 3.41}, "log10_of_the_hop's_rate_per_s": {"100 °C": {"r²SCAN": 1.2, "PBEsol": 0.9, "RPBE": 1.8, "spread": 0.9}, "400 °C": {"r²SCAN": 6.7, "PBEsol": 6.5, "RPBE": 7.0, "spread": 0.5}}, "in_r²SCAN": {"at_the_start": {"neighbours": {"N": {"count": 5, "shortest_Å": 1.83, "mean_Å": 2.05}, "Ti": {"count": 8, "shortest_Å": 2.73, "mean_Å": 3.09}}, "charge_e": 1.94, "volume_Å³": 8.3, "moment_μB": 0.0, "cell's_moment_μB": 0.9, "atoms_near": "N 0.63 -0.80 1.52; N -1.84 -0.69 -0.67; N 0.81 -0.79 -1.75; N -0.91 1.33 1.35; N 1.70 1.31 0.17; Ti 0.27 2.68 0.46; Ti 2.42 -0.08 1.44; N -0.10 2.50 -1.44; Ti 2.49 0.46 -1.43; Ti -0.69 0.04 2.90; Ti -0.84 -1.15 -2.64; Ti -2.84 0.91 1.16; N 3.16 -0.99 -0.19; Ti -2.29 -2.55 -0.50; Ti -3.11 0.37 -1.76"}, "at_the_top": {"neighbours": {"N": {"count": 5, "shortest_Å": 1.85, "mean_Å": 2.16}, "Ti": {"count": 9, "shortest_Å": 2.94, "mean_Å": 3.21}}, "charge_e": 1.95, "volume_Å³": 9.0, "moment_μB": 0.0}, "moving_most_across_the_top": "the guest", "at_the_end": {"neighbours": {"N": {"count": 6, "shortest_Å": 1.87, "mean_Å": 2.15}, "Ti": {"count": 6, "shortest_Å": 2.89, "mean_Å": 3.11}}, "charge_e": 2.02, "volume_Å³": 8.1, "moment_μB": 0.0, "cell's_moment_μB": 0.6}, "jump_Å": 2.55, "neighbours_left_behind": 9, "other_atoms_that_moved_over_1_Å": ["N 1.0"], "band": [[0.0, 0.0], [0.2, 0.22], [0.8, 0.9], [1.2, 0.54], [1.4, 0.38], [1.6, 0.41], [1.9, 0.62], [2.3, -0.21], [2.5, -0.46]], "moved_with_spin": false, "rise_in_the_cell's_pressure_from_start_to_top_GPa": -0.13, "estimated_change_at_a_relaxed_volume_eV": {"barrier": 0.0}}}, {"hop": 4, "cell": 3, "between_sites_of": "Ti", "doubts": ["Some of these results are doubtful; see the notes after them."], "barrier_eV": {"r²SCAN": 0.74, "PBEsol": 0.69, "RPBE": 0.67}, "end_over_start_eV": {"r²SCAN": -1.31, "PBEsol": -1.28, "RPBE": -1.3}, "vacancy's_formation_energy_with_no_guest_eV": {"r²SCAN": 3.92, "PBEsol": 4.15, "RPBE": 3.42}, "log10_of_the_hop's_rate_per_s": {"100 °C": {"r²SCAN": 3.0, "PBEsol": 3.5, "RPBE": 3.8, "spread": 0.8}, "400 °C": {"r²SCAN": 7.6, "PBEsol": 7.9, "RPBE": 8.1, "spread": 0.5}}, "in_r²SCAN": {"at_the_start": {"neighbours": {"N": {"count": 4, "shortest_Å": 1.92, "mean_Å": 2.21}, "Si": {"count": 2, "shortest_Å": 2.71, "mean_Å": 2.85}, "Ti": {"count": 7, "shortest_Å": 2.92, "mean_Å": 3.16}}, "charge_e": 1.7, "volume_Å³": 10.4, "moment_μB": 0.0, "atoms_near": "N -0.12 -1.79 0.69; N 2.04 -0.37 -0.50; N 0.72 1.61 1.32; N -2.47 -0.62 -0.50; Si -1.19 2.11 -1.21; Ti 1.88 -2.02 0.93; Ti 2.61 1.02 0.96; Si -0.31 0.23 -2.97; Ti 2.04 1.12 -2.05; Ti 0.83 3.07 -0.01; Ti 1.77 -1.72 -2.06; Si -0.25 -3.28 -0.15; Ti -1.08 2.36 2.07; N -1.16 0.74 3.04; Ti -1.96 -1.79 -2.16"}, "at_the_top": {"neighbours": {"N": {"count": 5, "shortest_Å": 1.84, "mean_Å": 2.17}, "Si": {"count": 1, "shortest_Å": 2.67, "mean_Å": 2.67}, "Ti": {"count": 3, "shortest_Å": 2.97, "mean_Å": 3.14}}, "charge_e": 1.92, "volume_Å³": 10.4, "moment_μB": 0.0, "atoms_near": "N 0.99 -1.51 -0.37; N -0.03 0.98 1.76; N -1.40 -0.35 -1.61; N -1.75 -0.75 1.04; N 1.80 1.92 0.24; Si -2.31 -1.24 -0.47; Ti -0.12 2.81 0.95; Ti -2.00 1.02 1.97; Si 0.84 -2.98 -1.26; N -2.20 2.50 0.59; Ti 3.05 -1.65 -0.16"}, "moving_most_across_the_top": "Si, 3.7 Å from the guest", "at_the_end": {"neighbours": {"N": {"count": 4, "shortest_Å": 1.92, "mean_Å": 1.92}, "Si": {"count": 1, "shortest_Å": 3.06, "mean_Å": 3.06}, "Ti": {"count": 6, "shortest_Å": 2.9, "mean_Å": 3.27}}, "charge_e": 1.99, "volume_Å³": 9.5, "moment_μB": 0.0}, "jump_Å": 3.06, "neighbours_left_behind": 10, "other_atoms_that_moved_over_1_Å": [], "band": [[0.0, 0.0], [0.6, 0.25], [1.1, 0.06], [1.5, 0.2], [1.6, 0.23], [1.6, 0.67], [1.8, 0.32], [2.3, 0.47], [3.0, -1.26], [3.1, -1.38]], "moved_with_spin": false, "rise_in_the_cell's_pressure_from_start_to_top_GPa": 0.25, "estimated_change_at_a_relaxed_volume_eV": {"barrier": 0.0}}, "notes_on_the_results": {"doubts": ["The motion across the top is chiefly that of other atoms, so the barrier of the hopping atom's own step may differ."]}}], "run_times": ["r²SCAN relaxations and elastic bands in our DFT code, for a hop into a vacancy, 4 runs (119 atoms): 31 to 42 s each on one H200.", "searches for lower electronic states, and single points in r²SCAN, PBEsol and RPBE, in our DFT code, 6 runs (119 to 120 atoms): 40 to 140 s each on one H200.", "r²SCAN relaxation of an element's crystal in our DFT code (2 atoms): 12 s on 8 vCPUs (AMD EPYC).", "PBEsol relaxation of an element's crystal in our DFT code (2 atoms): 8 s on 8 vCPUs (AMD EPYC).", "RPBE relaxation of an element's crystal in our DFT code (2 atoms): 8 s on 8 vCPUs (AMD EPYC).", "searches for lower electronic states, and single points in r²SCAN, PBEsol and RPBE, in our DFT code (120 atoms): 41 s on one H100."]}